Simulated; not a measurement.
{"material": "amorphous SiO₂/largely crystalline HfO₂ with an oxide layer of 50% Dy and 50% W", "family": "dipole layers between amorphous silica and largely crystalline hafnia", "design": {"dopant": "Dy", "codopant": "W", "share": 50}, "added_cations_1e14_per_cm2": {"Dy": 3.63, "W": 3.63}, "method": "Learned potentials made this structure. NEP89 quenched the two films, and PET-MAD relaxed them, and then, with every mass set to 25 u, melted the middle of the stack at 5000 K, held it at 3200 K for 4.5 ps, cooled it to 1400 K in 9 ps and then to 100 K, and relaxed it. r²SCAN in our DFT code at 500 eV (PAW, Γ point, dipole correction) then relaxed it for up to 12 steps, towards 0.12 eV/Å. Atoms tagged 0 stayed where the potentials put them, and those tagged 2 moved as one body. The undoped stacks' and crystalline oxides' values were calculated beforehand in our DFT code, with the same PAW files. A threshold shift is the vacuum step of a blank, which is the same stack with a layer of HfO₂, less this stack's. The learned potential is poor for open 4f shells, so it melted Y in place of Dy, and only the DFT relaxation tells the two apart. There Dy is trivalent, with its 4f electrons held in the core, so their levels are left out of the gap.", "check_against_measurements": "This method missed its check: for six elements, differences between mean shifts were 0.32 V off, where 0.25 was allowed and predicting no change gives 0.44. That supports a large change's direction, and not its size. The other quantities are unchecked. Measured with Dy alone, in other stacks: about −0.25 V from a 1 nm cap, of which an unknown share reached the interface (Van Elshocht et al., Journal of Vacuum Science and Technology B 27, 209, 2009). No measured shift was compared for W.", "limits": "There is no silicon channel, gate metal or fixed charge, and the layer was put at the interface by hand. The potentials have no explicit long-range electrostatics. PET-MAD's energies favour large dipoles more than r²SCAN's do, so it probably exaggerates differences between layers. The slab's free faces can set its gap. The melt's height is fixed by an assumed volume for each oxide, which the added thickness mostly repeats.", "note": "This is one small glass. Its step scatters from glass to glass by 0.6 to 1.2 V, depending on the layer, so only the mean of many is a prediction. A state's shares are as our DFT code divides it among the atoms, and another division would give other shares.", "caution": "Some of these results are doubtful; see the notes after them.", "zero_of_the_shifts": "The blank only adds HfO₂ to HfO₂, which should shift nothing, yet its vacuum step lies 0.26 ± 0.05 V from that of the stack with no layer, for an unknown cause. So the zero of these shifts is unsure by about that much, and those from the blank were mostly more negative than the measured ones.", "threshold_shift_of_all_cells_V": {"mean": -0.297, "standard_error": 0.073, "cells": 128, "mean_from_the_stack_with_no_layer": -0.032}, "r2SCAN": {"vacuum_step_hafnia_less_silica_eV": -0.857, "slab_gap_eV": 2.768, "highest_filled_state_shares": {"O": 0.96, "Si": 0.0, "Hf": 0.04, "W": 0.0, "Dy": 0.0}, "lowest_empty_state_shares": {"O": 0.4, "Si": 0.01, "Hf": 0.02, "W": 0.57, "Dy": 0.01}, "threshold_shift_V": -0.141, "largest_force_left_eV_per_angstrom": 0.106, "dopants": {"Dy": {"effective_coordination_number": 5.44, "oxygen_bond_angstrom": 2.273, "share_of_its_oxygens_on_Si": 0.38, "share_of_its_oxygens_on_Hf": 0.43}, "W": {"effective_coordination_number": 4.56, "oxygen_bond_angstrom": 1.838, "share_of_its_oxygens_on_Si": 0.06, "share_of_its_oxygens_on_Hf": 0.47}}, "Si_O_Si_bridges": 45, "oxygens_on_one_Si": 6, "O_O_bonds": 0}, "structure_from_the_learned_potentials": {"cell_angstrom": [10.5, 10.5, 30.0], "elements": "O O Si Si Si Si O Si O O O Si O O O O O O O O Si Si Si Si O O O O O O O Si O O O O O O Si O Si O O O Si Si Si Si O O Si Si Si O O O Si O O O O O O Si Si Si O O O O O O Hf O O O Hf O Hf O O Hf Hf O Hf O O O O Hf O Hf Hf O O O O O O O O O O O O O O O O Hf O O Hf Hf O Hf O O O O Hf Hf Hf O Hf Hf Hf Hf O O O O O O Hf O O O O Hf Hf O O Hf O W W Dy O W O O O O O Dy O O O O Dy O O O O O Dy O O W", "tags": "01000011111001110101001001000010001001101101101111101111101100010011000011211122222122212221112211222121211111121222211212121221121122211211212111111111111111111111111111", "positions_angstrom": [[1.488, 1.186, 6.927], [3.366, 1.337, 9.836], [5.208, 3.607, 6.271], [2.001, 6.512, 8.492], [0.108, 1.765, 7.621], [2.524, 10.424, 6.701], [9.812, 3.124, 11.165], [8.687, 0.702, 14.207], [2.44, 3.309, 10.934], [3.343, 10.17, 12.424], [6.624, 2.15, 12.387], [10.142, 4.735, 7.921], [2.964, 9.984, 8.22], [9.269, 0.598, 10.176], [4.704, 9.607, 10.231], [2.094, 4.498, 17.327], [0.076, 7.246, 5.127], [8.231, 7.644, 12.439], [6.92, 10.474, 6.139], [7.967, 9.824, 13.77], [5.449, 0.636, 6.473], [6.545, 5.991, 6.412], [3.297, 3.787, 12.222], [3.738, 6.014, 6.136], [5.057, 3.62, 7.887], [4.685, 5.584, 9.996], [7.717, 6.801, 5.656], [5.443, 2.107, 5.794], [2.614, 6.814, 5.303], [1.752, 9.341, 5.769], [2.384, 6.948, 9.974], [5.653, 4.68, 8.95], [9.348, 0.839, 7.112], [1.266, 7.563, 7.495], [9.599, 8.417, 10.349], [9.539, 5.99, 7.1], [3.376, 6.123, 7.721], [3.928, 7.616, 11.848], [9.088, 4.53, 10.8], [9.103, 8.836, 6.242], [4.428, 9.208, 11.797], [0.773, 1.983, 9.12], [10.342, 3.314, 7.141], [9.309, 1.275, 12.834], [6.431, 3.485, 11.547], [9.23, 7.217, 6.056], [1.923, 1.908, 10.287], [7.353, 9.013, 12.507], [7.684, 4.546, 11.644], [9.081, 4.519, 9.159], [9.918, 1.525, 11.372], [4.172, 0.146, 9.098], [3.58, 6.352, 10.892], [6.284, 3.55, 9.924], [9.86, 5.878, 11.249], [0.76, 0.908, 18.703], [9.708, 7.439, 11.715], [7.96, 9.428, 8.336], [1.036, 1.164, 11.463], [7.402, 9.633, 11.004], [6.523, 4.466, 5.845], [3.907, 4.44, 5.708], [3.986, 0.092, 5.953], [8.574, 9.624, 9.896], [1.427, 7.761, 5.879], [8.323, 10.082, 6.91], [4.935, 3.924, 12.16], [2.925, 5.423, 12.124], [5.176, 6.732, 5.945], [1.083, 5.178, 8.532], [6.45, 5.825, 8.063], [5.37, 0.556, 8.092], [7.531, 1.559, 20.831], [5.585, 8.134, 20.492], [7.508, 4.26, 23.051], [4.193, 8.81, 17.853], [5.746, 9.738, 19.122], [9.319, 5.629, 21.249], [7.509, 8.041, 24.43], [0.513, 6.794, 22.848], [4.008, 4.265, 23.06], [5.759, 5.376, 23.334], [4.007, 8.044, 24.435], [0.453, 8.622, 19.068], [5.759, 0.132, 23.342], [0.509, 4.264, 23.06], [9.258, 1.495, 24.822], [8.948, 2.957, 20.587], [2.258, 1.5, 24.83], [4.008, 2.796, 24.454], [5.759, 1.497, 24.82], [9.425, 4.591, 19.582], [7.336, 6.93, 20.623], [2.145, 0.427, 21.059], [2.259, 9.192, 24.866], [2.258, 3.944, 24.873], [6.594, 2.916, 17.938], [9.305, 10.066, 17.414], [9.255, 3.94, 24.872], [0.511, 9.518, 23.05], [4.001, 1.546, 22.867], [0.572, 5.828, 19.287], [2.257, 6.749, 24.813], [1.616, 10.206, 16.644], [7.507, 1.542, 22.865], [0.522, 3.324, 19.328], [3.041, 8.672, 14.835], [5.748, 5.609, 21.18], [2.458, 8.141, 20.508], [5.636, 4.274, 19.193], [4.2, 3.512, 15.834], [3.996, 6.794, 22.849], [0.63, 7.189, 20.706], [0.51, 8.042, 24.434], [5.761, 9.188, 24.862], [2.259, 0.138, 23.347], [7.509, 9.515, 23.043], [3.562, 5.808, 15.216], [5.906, 2.865, 20.689], [4.007, 9.519, 23.05], [4.724, 9.197, 15.979], [0.508, 2.795, 24.454], [7.484, 1.369, 17.255], [9.26, 6.745, 24.802], [2.26, 4.379, 19.557], [9.258, 5.376, 23.334], [2.258, 5.382, 23.338], [4.006, 6.894, 20.779], [5.779, 0.313, 21.197], [5.762, 3.942, 24.872], [9.348, 7.182, 17.416], [4.151, 0.484, 19.219], [5.757, 6.748, 24.8], [0.51, 1.547, 22.867], [7.508, 2.793, 24.45], [2.233, 5.663, 21.236], [9.346, 0.5, 21.236], [9.257, 9.185, 24.86], [3.893, 3.17, 19.154], [0.529, 1.735, 20.71], [9.26, 0.132, 23.343], [5.741, 7.443, 15.453], [7.507, 6.788, 22.846], [4.028, 1.796, 20.719], [3.045, 2.907, 13.558], [0.302, 0.968, 16.885], [2.406, 3.914, 15.712], [2.42, 0.24, 14.24], [7.543, 5.389, 19.3], [9.19, 8.533, 18.44], [5.749, 9.032, 12.755], [2.274, 2.936, 21.044], [1.372, 4.932, 14.644], [7.362, 8.292, 18.844], [1.487, 2.25, 15.964], [2.35, 9.753, 18.925], [6.186, 10.26, 17.042], [9.155, 7.94, 20.408], [0.452, 7.755, 12.688], [10.061, 0.528, 15.114], [5.483, 2.362, 14.267], [5.696, 5.371, 17.339], [9.4, 2.147, 17.237], [7.575, 1.524, 15.104], [6.285, 4.623, 14.616], [3.963, 5.667, 19.25], [2.144, 6.958, 13.762], [7.396, 0.518, 19.126], [4.38, 0.531, 15.059], [5.334, 5.682, 15.661]]}, "structure_after_r2SCAN": {"cell_angstrom": [10.5, 10.5, 30.0], "elements": "O O Si Si Si Si O Si O O O Si O O O O O O O O Si Si Si Si O O O O O O O Si O O O O O O Si O Si O O O Si Si Si Si O O Si Si Si O O O Si O O O O O O Si Si Si O O O O O O Hf O O O Hf O Hf O O Hf Hf O Hf O O O O Hf O Hf Hf O O O O O O O O O O O O O O O O Hf O O Hf Hf O Hf O O O O Hf Hf Hf O Hf Hf Hf Hf O O O O O O Hf O O O O Hf Hf O O Hf O W W Dy O W O O O O O Dy O O O O Dy O O O O O Dy O O W", "tags": "01000011111001110101001001000010001001101101101111101111101100010011000011211122222122212221112211222121211111121222211212121221121122211211212111111111111111111111111111", "positions_angstrom": [[1.488, 1.186, 6.927], [3.411, 1.361, 9.822], [5.208, 3.607, 6.271], [2.001, 6.512, 8.492], [0.108, 1.765, 7.621], [2.524, 10.424, 6.701], [9.839, 3.137, 11.112], [8.79, 0.7, 14.029], [2.48, 3.38, 10.827], [3.354, 10.207, 12.288], [6.671, 2.125, 12.264], [10.142, 4.735, 7.921], [2.964, 9.984, 8.22], [9.372, 0.592, 10.005], [4.76, 9.591, 10.178], [2.262, 4.638, 17.053], [0.076, 7.246, 5.127], [8.221, 7.642, 12.358], [6.92, 10.474, 6.139], [8.031, 9.792, 13.766], [5.449, 0.636, 6.473], [6.545, 5.991, 6.412], [3.316, 3.822, 12.14], [3.738, 6.014, 6.136], [5.057, 3.62, 7.887], [4.712, 5.594, 9.985], [7.717, 6.801, 5.656], [5.443, 2.107, 5.794], [2.614, 6.814, 5.303], [1.752, 9.341, 5.769], [2.402, 6.971, 9.962], [5.653, 4.68, 8.95], [9.348, 0.839, 7.112], [1.266, 7.563, 7.495], [9.607, 8.402, 10.281], [9.539, 5.99, 7.1], [3.376, 6.123, 7.721], [3.98, 7.644, 11.811], [9.103, 4.541, 10.774], [9.103, 8.836, 6.242], [4.466, 9.237, 11.746], [0.808, 2.033, 9.097], [10.342, 3.314, 7.141], [9.262, 1.161, 12.582], [6.463, 3.485, 11.488], [9.23, 7.217, 6.056], [1.972, 1.954, 10.239], [7.397, 9.039, 12.474], [7.699, 4.558, 11.608], [9.068, 4.528, 9.138], [9.976, 1.531, 11.219], [4.172, 0.146, 9.098], [3.614, 6.385, 10.86], [6.325, 3.55, 9.876], [9.88, 5.885, 11.216], [0.878, 0.997, 18.418], [9.71, 7.448, 11.654], [7.96, 9.428, 8.336], [1.092, 1.212, 11.412], [7.487, 9.719, 11.003], [6.523, 4.466, 5.845], [3.907, 4.44, 5.708], [3.986, 0.092, 5.953], [8.615, 9.636, 9.857], [1.427, 7.761, 5.879], [8.323, 10.082, 6.91], [4.955, 3.883, 12.105], [2.978, 5.455, 12.073], [5.176, 6.732, 5.945], [1.083, 5.178, 8.532], [6.45, 5.825, 8.063], [5.37, 0.556, 8.092], [7.712, 1.703, 20.48], [5.775, 8.265, 20.154], [7.696, 4.407, 22.679], [4.382, 8.908, 17.549], [5.921, 9.858, 18.793], [9.505, 5.753, 20.863], [7.697, 8.188, 24.058], [0.701, 6.942, 22.477], [4.196, 4.413, 22.689], [5.947, 5.524, 22.963], [4.194, 8.191, 24.064], [0.62, 8.719, 18.683], [5.947, 0.28, 22.971], [0.696, 4.412, 22.689], [9.446, 1.642, 24.451], [9.107, 3.096, 20.192], [2.445, 1.647, 24.458], [4.196, 2.943, 24.082], [5.946, 1.644, 24.449], [9.603, 4.718, 19.186], [7.523, 7.05, 20.253], [2.336, 0.56, 20.687], [2.446, 9.339, 24.495], [2.446, 4.092, 24.502], [6.74, 3.025, 17.602], [9.449, 10.221, 17.075], [9.443, 4.088, 24.5], [0.699, 9.666, 22.679], [4.189, 1.694, 22.496], [0.748, 5.96, 18.914], [2.445, 6.897, 24.442], [1.796, 10.394, 16.347], [7.695, 1.69, 22.493], [0.711, 3.447, 18.99], [3.168, 8.785, 14.666], [5.929, 5.741, 20.803], [2.633, 8.276, 20.132], [5.799, 4.418, 18.864], [4.335, 3.631, 15.569], [4.184, 6.942, 22.478], [0.801, 7.312, 20.33], [0.698, 8.189, 24.063], [5.948, 9.335, 24.49], [2.446, 0.285, 22.976], [7.696, 9.662, 22.672], [3.703, 5.89, 14.927], [6.088, 3.0, 20.334], [4.195, 9.666, 22.679], [4.901, 9.292, 15.675], [0.696, 2.942, 24.083], [7.666, 1.482, 16.992], [9.448, 6.892, 24.43], [2.442, 4.505, 19.229], [9.446, 5.523, 22.962], [2.446, 5.529, 22.967], [4.181, 7.045, 20.413], [5.958, 0.451, 20.832], [5.949, 4.089, 24.501], [9.54, 7.336, 17.001], [4.335, 0.614, 18.857], [5.944, 6.895, 24.429], [0.698, 1.694, 22.496], [7.696, 2.94, 24.079], [2.412, 5.814, 20.874], [9.531, 0.648, 20.881], [9.445, 9.333, 24.488], [4.075, 3.303, 18.81], [0.705, 1.875, 20.369], [9.448, 0.279, 22.972], [5.905, 7.528, 15.117], [7.695, 6.936, 22.475], [4.21, 1.929, 20.355], [2.974, 2.948, 13.45], [0.423, 1.103, 16.622], [2.534, 4.042, 15.437], [2.504, 0.404, 14.105], [7.725, 5.52, 18.926], [9.358, 8.65, 18.07], [5.788, 9.097, 12.711], [2.464, 3.07, 20.708], [1.449, 5.08, 14.444], [7.538, 8.376, 18.469], [1.592, 2.4, 15.747], [2.53, 9.88, 18.593], [6.355, 10.391, 16.729], [9.328, 8.076, 20.031], [0.449, 7.816, 12.601], [10.222, 0.622, 14.835], [5.648, 2.414, 14.18], [5.854, 5.506, 17.022], [9.566, 2.334, 16.937], [7.725, 1.613, 14.873], [6.448, 4.69, 14.341], [4.135, 5.799, 18.902], [2.194, 7.094, 13.648], [7.604, 0.602, 18.815], [4.503, 0.637, 14.832], [5.488, 5.778, 15.343]]}, "notes_on_the_results": {"known_limit": "Where our DFT code holds a lanthanide's 4f shell in the core, it uses pslibrary's PAW files with an added f projector. That projector was set by agreement with VASP, so a repeat in VASP isn't wholly independent. "}, "run_times": ["melt and quench of 2 cells with the learned potential PET-MAD, 64 runs (170 atoms): 2,054 to 5,430 s each on 4 vCPUs (AMD EPYC, Intel Xeon).", "r²SCAN relaxation in our DFT code, 128 runs (170 atoms): 115 to 960 s each on 16 vCPUs (AMD EPYC, Intel Xeon).", "HSE06 single point in our DFT code, 4 runs (170 atoms): 704 to 1,156 s each on 16 vCPUs (AMD EPYC, Intel Xeon)."]}